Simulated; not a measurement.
{"formula": "Mg16TaAl12", "space_group": "I-43m", "property": "electric field gradients and quadrupole couplings", "method": {"name": "r²SCAN", "program": "dft", "known_error": "In our tests on 74 crystals, 83 quadrupole couplings of various elements lay typically 10% from the measured ones, and within 25% four times in five, though small ones can be far off."}, "notes": ["The gradients are for atoms at rest. Vzz is the tensor's principal value of largest size. A coupling is the size of eQVzz/h, for the isotope's tabulated quadrupole moment Q (Stone, IAEA, INDC(NDS)-0833, 2021). A site's number counts its element's sites in the structure's order.", "Spin–orbit coupling is left out, which can move the gradients at and beside Ta. In our tests it moved some heavy elements' by next to nothing, and Bi's in Bi₂Se₃ by over half."], "caution": "Some of these results are doubtful; see the notes after them.", "structure": {"cell": {"a": 10.366}, "sites": [["Mg", "8c", 0.1715, 0.1715, 0.1715], ["Mg", "24g", 0.1432, 0.1432, 0.46], ["Ta", "2a", 0, 0, 0], ["Al", "24g", 0.0889, 0.0889, 0.7275]], "relaxed_in": "r²SCAN", "starting_structure": "a calculated one from the Alexandria database"}, "values": {"sites": {"Mg1": {"Vzz_1e21_V_per_m2": -0.6, "asymmetry": 0.0, "isotope": "25Mg", "quadrupole_coupling_size_MHz": 2.89, "highest_NQR_line_MHz": 0.868}, "Mg2": {"Vzz_1e21_V_per_m2": 0.13, "asymmetry": 0.56, "isotope": "25Mg", "quadrupole_coupling_size_MHz": 0.627, "highest_NQR_line_MHz": 0.178}, "Ta": {"Vzz_1e21_V_per_m2": 0.0}, "Al": {"Vzz_1e21_V_per_m2": -0.54, "asymmetry": 0.78, "Vzz_axis": "at 60° to its shortest bond (to Al)", "isotope": "27Al", "quadrupole_coupling_size_MHz": 1.92, "highest_NQR_line_MHz": 0.526}}}, "ground_state": {"method": "r²SCAN", "program": "dft", "energy_above_hull_meV_per_atom": 69, "magnetic_order": "none"}, "notes_on_the_results": {"notes": ["By Löwdin's projections, Al's p orbital along the axis of Vzz holds 1.08 electrons, and the two across it 0.97 each on average. These counts move charge from anions to cations, so they compare only between sites with like neighbours, and to about 0.03 electron. In our tests an imbalance of under 0.2 electron followed the gradient poorly.", "At Mg1 and Mg2, a coarser mesh of k-points may change the gradient by up to a quarter, or by 0.04 × 10²¹ V/m² where it is small.", "The remaining notes are on the crystal's structure and ground state.", "Learned potentials relaxed some other structures of this formula and put them higher, and DFT didn't calculate them, so one may still be lower."]}, "run_times": {"this_property": ["r²SCAN single point with electric field gradients (29 atoms, 6×6×6 k-mesh): 10 s on 16 vCPUs (Intel Xeon).", "r²SCAN single point with electric field gradients (29 atoms, 5×5×5 k-mesh): 30 s on 4 vCPUs (Intel Xeon).", "r²SCAN single point (29 atoms, 6×6×6 k-mesh): 15 s on 16 vCPUs (Intel Xeon).", "Together these used 8.7 vCPU-minutes."]}}